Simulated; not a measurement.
{"formula": "ZrTi2Al3", "space_group": "Cmmm", "property": "magnetic ground state among collinear orders", "method": {"name": "r²SCAN", "program": "dft", "known_error": "On metals with no moment on V to Ni or in an f shell in our tests, it told rightly whether a magnet has a net moment or is an antiferromagnet in 4 of 7, gave moments to 7 of 18 that have no magnetic order, and made weak magnets' moments several times too large. Its competing phases and elements may have used any of our builds. Put on one zero, their energies agreed within 0.13 meV per atom in nine of ten, but about one magnetic run in fifty ended in another state."}, "notes": ["The moments are spins alone, and a site's is that within a sphere whose radius is about 0.4 of its atom's shortest bond.", "r²SCAN can give a metal moments that are too large, or that the real one lacks, and can choose the wrong order."], "caution": "Some of these results are doubtful; see the notes after them.", "structure": {"cell": {"a": 4.066, "b": 12.191, "c": 4.17}, "sites": [["Zr", "2a", 0, 0, 0], ["Ti", "4i", 0, 0.3266, 0], ["Al", "2c", 0.5, 0, 0.5], ["Al", "4j", 0, 0.1692, 0.5]], "relaxed_in": "r²SCAN", "starting_structure": "a calculated one from the Alexandria database"}, "values": {"magnetic_order": "antiferromagnetic", "kind_of_order_is_decided_in_this_method": true, "net_moment_μB_per_formula_unit": 0.0, "site_moments_μB": {"Zr": [0.08, -0.08], "Ti": [0.62, -0.62]}, "list_of_orders": [{"order": "the ground state's order (spins opposed in none of the Ti–Ti pairs at 2.77 Å, all at 4.15 Å and none at 4.23 Å)", "energy_meV_per_magnetic_atom": -8.1}, {"order": "spins opposed in none of the Ti–Ti pairs at 2.77 Å, none at 4.15 Å and all at 4.23 Å", "energy_meV_per_magnetic_atom": -3.4}, {"order": "spins opposed in none of the Ti–Ti pairs at 2.77 Å, all at 4.15 Å and all at 4.23 Å", "energy_meV_per_magnetic_atom": -1.4}, {"order": "spins opposed in half of the Ti–Ti pairs at 2.77 Å, all at 4.15 Å and none at 4.23 Å", "energy_meV_per_magnetic_atom": -1.2}, {"order": "parallel spins", "energy_meV_per_magnetic_atom": 0}, {"order": "spins opposed in all of the Ti–Ti pairs at 2.77 Å, all at 4.15 Å and all at 4.23 Å", "energy_meV_per_magnetic_atom": 12.4}]}, "ground_state": {"method": "r²SCAN", "program": "dft", "energy_above_hull_meV_per_atom": 21}, "notes_on_the_results": {"notes": ["By their coarse meshes of k-points, the list's energies can be several meV off.", "Spins are parallel out to 4.07 Å, and opposed in all of the Ti–Ti pairs at 4.17 Å and in none at 4.23 Å. The spins form alternating (001) layers, 4.2 Å apart.", "This is the lowest state found from 13 collinear starts. The list's distances and energies, per Ti, are from rougher runs with fewer k-points, on the structure relaxed from parallel spins. With the two compared states relaxed and with the full k-points, this state lies 9.3 meV per Ti below parallel spins. The list leaves out further states, from −0.2 up."]}}